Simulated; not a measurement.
{"formula": "Sr2Ca6Ir", "space_group": "Fm-3m", "property": "optical response and colour of a metal", "method": {"name": "r²SCAN", "program": "dft", "known_error": "In our tests on 21 metals, its reflectance near 633 nm missed the measured one by 4 percentage points in the median, but by 19 to 28 in copper, TiN and AuAl₂, and in an earlier test by 38 in VN."}, "notes": ["The spectrum is that of independent particles, without local fields or spin–orbit coupling. The free electrons' damping isn't calculated, but taken as 0.1 eV. The transitions between bands are smeared by 0.1 eV, and their lifetimes, which would smooth peaks and dips, are left out.", "A reflectance is a flat surface's at normal incidence, and the colour is that of its mirror reflection in daylight. They and ε are means over polarisations. The film is free-standing and has that mean ε, and the sunlight is AM1.5G. The sphere is far smaller than the wavelength, and a value for a range is a mean over photon energy.", "The lowest plasmon is taken as the first energy at which ε₁ rises through zero with an ε₂ under 2, or under 5 if that zero is sharp. The strongest peak of energy loss can lie far higher."], "caution": "The crystal's structure or ground state is in some doubt; see the notes after the results.", "values": {"unscreened_plasma_energy_of_free_electrons_eV": 2.62, "lowest_plasmon_eV": 4.46, "interband_onset_eV": null, "width_of_clear_window_above_plasmon_eV": 0.0, "reflectance_percent": {"450 nm": 49, "550 nm": 58, "633 nm": 60, "650 nm": 62}, "permittivity_at_633_nm": {"ε1": -5.6, "ε2": 6.0}, "interband_ε2": {"0.5 eV": 69, "0.75 eV": 34, "1 eV": 24, "1.25 eV": 16, "1.5 eV": 8.2, "2 eV": 5.9, "3 eV": 3.6, "5 eV": 2.4}, "plasmonic_quality_−ε1/ε2_at_633_nm": 0.93, "colour_CIELAB": {"L*": 80, "a*": -2, "b*": 8, "C*": 8}, "sunlight_absorbed_by_an_opaque_piece_percent": 34, "daylight_through_a_10_nm_film_percent": 55, "absorption_of_a_small_sphere_in_water_um2_per_um3": {"400 to 700 nm": 55, "700 to 1350 nm": 7.8}, "mean_interband_ε2_from_800_to_2500_nm": 26}, "structure": {"cell": {"a": 11.437}, "sites": [["Sr", "8c", 0.25, 0.25, 0.25], ["Ca", "24e", 0.2421, 0, 0], ["Ir", "4a", 0, 0, 0]], "relaxed_in": "r²SCAN", "starting_structure": "a calculated one from the Alexandria database"}, "ground_state": {"method": "r²SCAN", "program": "dft", "energy_above_hull_meV_per_atom": 17, "magnetic_order": "none", "kind_of_order_is_decided_in_this_method": false}, "notes_on_the_results": {"notes": ["With the transitions between bands, the lowest plasmon lies at 4.46 eV, where the mean ε₁ rises through zero and ε₂, with the free electrons' part, is 1.7.", "Up to 8 eV, the mean ε₂ of the transitions between bands has local peaks of 2.6 at 5.2 eV and 2.3 at 7.0 eV. It is already over 1 at 0.3 eV, the lowest energy that is looked at, so no onset is given. It is over 1 at the plasmon, so no clear window, in which it would stay under 1, opens there.", "Between 0.5 and 5 eV, a small sphere of it in water absorbs with its most prominent peak at 3.88 eV, where its cross-section for each volume is 113 μm² per μm³ and ε is −1.7 + 2.2i. The sphere's plasmon needs ε₁ near −3.5 and a small ε₂.", "The remaining notes are on the crystal's structure and ground state.", "The magnetic order is undecided, since the runs disagree on how the lowest states rank."]}, "run_times": {"this_property": ["r²SCAN single point with independent-particle optics (9 atoms, 6×6×6 k-mesh, 143 empty bands, k·p interpolation between the k-points): 20 min on 4 vCPUs (Intel Xeon Platinum 8488C)."]}}